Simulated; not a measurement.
{"film": "amorphous In–Hf oxide (In:Hf = 5:1)", "defect": "an oxygen vacancy", "series": "Oxygen vacancies in amorphous In–Hf oxide (In:Hf = 5:1), from site to site", "method": "Plane-wave PAW DFT in our DFT code, at the one k-point (¼, ¼, ¼) and at the film's own fixed lattice. r²SCAN found the structures, with the middle of a smooth cutoff at 330 eV in the searches and then at 540 eV. HSE06, DD-PBE0 and HISS are single points at those structures, at 510 eV. DD-PBE0 has 1/ε∞ = 0.243 of exact exchange, by the film's calculated ε∞, and HISS is a double range-separated hybrid. An even number of electrons was relaxed without spin, and then tested for a lower magnetic state in r²SCAN, but in the hybrids only at saddles with a narrow gap. \"HSE06, relaxed\" is no single point, but has each structure converged again in HSE06. At each charge DFT relaxed starting structures about the site, and for a full shell that stayed there a learned potential proposed more. The lowest form at the site was taken, which needn't be the lowest in the cell. Where hops were searched, it then settled, step by step, into any lower minimum that it reaches with its electrons kept, either over less than 0.2 eV or, if that minimum is no hop away, by a way no higher than its lowest hop. Values are for the settled form unless they say otherwise. A vacancy lies at that O site of the perfect film which is left over when all O are matched to those by the least movement, so it can move while trapped electrons stay on some of the same metals. An ionised one often settles at another site, and its main level then includes that move. Annealing, which wasn't done, would let an ionised one find lower sites and the glass close up further about it, and so raise its levels. Where no other start held two electrons, some moved metals or an O by 1 to 3 Å to make room for them, and how fast such a form arises is unknown. A formation energy has the Fermi level at the conduction edge, counts O from ½O₂ and H from ½H₂ at rest, and has Kumagai and Oba's correction for a charge's images. A level (q/q′) is the Fermi level at which those charges tie. Levels are counted from the same method's conduction edge in the perfect cell, with its atoms at rest, so a negative one is in the gap and a positive one in the band. That edge is at Γ, from a 2×2×2 mesh. Electrons that spread over more than a quarter of the atoms are the band's, and give no value. Atoms' shares and charges, lengths and harmonic wavenumbers are r²SCAN's. A free energy adds the ideal gas and three modes for each atom that comes or goes, and no other change in the film's vibrations or edges. To see whether the glass itself had relaxed, each full shell's form was undone, with any missing O put back in the best of up to 25 holes. A form one hop away wasn't, and may include such a gain. It's the end of one of the lowest few hops, and others may end lower. A metal counts as bonded to O and to H within 2.65 and 2.45 Å for In and 2.75 and 2.45 Å for Hf. A bond to O is broken or made if it passes that by 0.15 Å on both sides. Coordinates are in Å from the O, the vacant site, the H or the middle of two H.", "film's_making": "The film is modelled by 6 cubic and periodic cells of 155 atoms, with no surface and no hydrogen of their own. They're fully oxidised (In at +3, Hf at +4), so no cation dopes them, and they have no carriers. A learned potential cooled each from a melt, at 30 K/ps from 1,900 to 700 K, at no pressure. Its cations began mixed at random, and cells so small can't show whether they would separate. 5 more of this film's cells were dropped for beginning to crystallise. r²SCAN relaxed the cells to zero pressure, though a cube keeps a shear stress, mostly of 1 to 2 GPa, and aged them: it put a vacancy (neutral, and +2) or a proton at each O, or a hydride beside each metal atom, relaxed, undid that and relaxed again, and kept forms that were over 0.04 eV lower with no O–O or metal–metal bond. A wider search can still find lower ones. A sputtered or ALD film isn't made so, and its structure may differ.", "known_errors": "A random sample of defects was repeated, across some tens of amorphous oxides of In or Sn with various other cations. At the same structures, 34 r²SCAN levels differed in VASP by 0.03 eV, and 70 formation energies by 0.05 (root mean squares; 2 and 4% of the gap). From each method's conduction edge, 136 levels lay on average 0.53 eV higher in r²SCAN than in the RPA with G₀W₀'s edge, and 0.38 higher in HSE06 (20 and 14% of G₀W₀'s gap). DD-PBE0's and HISS's differed from the RPA's by 2 and 4% of it (root mean squares), though their gaps are 19 and 23% wider. None of those was a one-electron level, or that of a hydroxyl's own search. The following tests are of the same methods in amorphous In–Ga–Zn oxides, and not in this film. At 34 sites r²SCAN's search was repeated with twice the effort and another seed. Of their 60 forms, 49 kept their energy within 0.05 eV. Seven came out lower, by up to 0.4 eV (about 30% of r²SCAN's gap), and four higher, by up to 0.75. Forms in five compositions were relaxed again in cells eight times as large, in r²SCAN at the lower cutoff and with no new search. Some bare vacancies then gave their electrons to the band, and fell by 0.4 to 1.5 eV (30% of r²SCAN's gap or more), so the small cell can hold forms that a film wouldn't. They were all three neutral ones whose filled level lay within 0.3 eV of the conduction edge, three of 13 from there to 0.7, and seven of nine at +1 within 0.6, but none of 13 deeper forms. With electrons kept at the defect, 39 levels moved by 0.05 eV (root mean square; 4% of that gap), and 81 formation energies by 0.06, but 20 others, in which more than five atoms move over 0.5 Å, by 0.18 (15%). Where the ionised vacancy barely stays at its site, how far it settles depends on the search. ", "lab_check": "Nothing that this method gives for defects in this film has been checked against measurements. Against six measured amorphous oxides with Sn or Mg, HSE06's gaps were on average 31% too narrow, and HISS's and DD-PBE0's 12 and 15% off (root mean squares). What follows is of the same method in oxides of In, Ga and Zn alone. We found no measured thermodynamic level or formation energy of this defect in an amorphous film, so those and their trends with composition are unchecked. In crystalline ZnO, each method makes the vacancy deep, with no stable +1 charge, as is observed. Its filled level's depth there was 32% (1.0 eV) less than its absorption peak's energy in HSE06, which misses our bar of 0.8 eV, and 9 to 11% less in DD-PBE0 and HISS. With no bar set, 53 neutral vacancies' filled levels in amorphous InGaZnO₄ were compared with the mean optical depths of states in two sorts of transistor, which were put down to vacancies only by comparison with DFT. On average HSE06's were 17 and 31% too shallow, DD-PBE0's 36 and 13% too deep, and HISS's within 15%. HSE06's gap of amorphous InGaZnO₄ is 21% under measured ones, and DD-PBE0's and HISS's are 8 to 9% over.", "cell": {"atoms": "In50 Hf10 O95", "side_Å": 12.64, "film's_density_g/cm³": 7.47}, "site": "cell 1, site 134 (In3Hf), an O that was chosen at random, apart from its cell's others", "that_O_in_the_perfect_film": {"its_metals_(and_how_many_O_each_has)": "In at 2.18 Å (5 O), Hf at 2.22 Å (7 O), In at 2.22 Å (6 O), In at 2.23 Å (5 O)", "Bader_charge_e": -1.3, "electron's_potential_energy_over_the_mean_at_O_eV": 0.18, "atoms_within_3.5_Å_xyz": "O 0.00 0.00 0.00; In -1.94 0.59 0.78; Hf 1.94 0.87 0.63; In -0.02 -1.82 1.27; In 0.56 -1.08 -1.88; O 1.25 -0.18 2.18; O -0.90 -2.31 -0.89; O 1.19 2.30 -0.68; O 2.47 -0.49 -0.96; O -1.72 -0.91 2.28; O -2.82 0.60 -1.13; O -1.23 2.48 1.65; O 0.33 0.42 -3.29; O 1.96 -2.62 1.03"}, "cell's_gap_eV": {"r²SCAN": 1.62, "HSE06": 2.54, "DD-PBE0": 3.18, "HISS": 3.42, "HSE06, relaxed": 2.63}, "calculated_static_permittivity_in_the_correction": 18.2, "charges": [{"charge": "+2", "starting_structures": "26, of which 4 went to another place or bonding", "has_settled_at_another_O_site": {"its_metals_(and_how_many_O_each_has)": "In at 2.12 Å (6 O), In at 2.15 Å (5 O), In at 2.25 Å (6 O), In at 2.39 Å (6 O)", "Bader_charge_e": -1.28, "electron's_potential_energy_over_the_mean_at_O_eV": 0.13}, "from_the_chosen_site_Å": 2.63, "film's_change": {"furthest_move": "O by 1.50 Å", "move_over_0.5_Å": "1 O", "bonds_broken": "2 In–O", "bonds_made": "3 In–O"}, "atoms_within_3.5_Å_xyz": "O 0.22 1.34 0.65; In 1.47 1.31 -1.02; In 0.06 -2.06 -1.09; O 1.82 -0.77 -1.26; In -2.14 0.77 -0.95; In 0.92 0.50 2.49; O -0.75 1.29 -2.34; O -2.67 0.00 0.86; O -1.63 -1.17 -1.99; O 0.52 -1.54 2.67; O 1.22 -3.05 0.47; O -1.42 -3.03 0.09; In -1.17 2.75 1.64; In 2.91 -1.87 0.48; O 2.85 -0.29 2.00", "formation_energy_eV": {"r²SCAN": 2.43, "HSE06": 2.51, "DD-PBE0": 3.11, "HISS": 3.55, "HSE06, relaxed": 2.61}, "of_which_the_images'_correction_in_r²SCAN_eV": 0.31, "formation_energy_at_the_chosen_site,_before_it_settles_eV": {"r²SCAN": 2.59, "HSE06": 2.63, "DD-PBE0": 3.22, "HISS": 3.61, "HSE06, relaxed": 2.71}, "to_add_for_a_free_energy_eV": {"for its O, against 0.2 bar of O₂": {"100 °C": -0.39, "250 °C": -0.54}}}, {"charge": "+1", "starting_structures": "1, of which 1 gave electrons to the conduction band", "no_form": "r²SCAN found none here, and the hybrids weren't tried."}, {"charge": "0", "starting_structures": "53, of which 47 gave electrons to the conduction band and 6 went to another place or bonding", "no_form": "r²SCAN found none here, and the hybrids weren't tried."}], "level_(+2/0)_from_the_conduction_edge_eV": "None was found: in r²SCAN no starting structure held further electrons at the defect while that stayed at its site, so there it's a shallow donor.", "note_on_the_runs": "A run of rough relaxations has up to four, with the time of all and the steps of the longest.", "run_times": ["rough r²SCAN relaxations of a search, in our DFT code, 26 runs (154 to 155 atoms): 89 to 2,439 s each on 4 vCPUs (AMD EPYC, Intel Xeon).", "relaxations with a learned potential, and not DFT (154 atoms): 5 s on one shared H100.", "r²SCAN relaxation and single point, in our DFT code, 3 runs (154 to 155 atoms): 296 to 691 s each on 8 vCPUs (AMD EPYC, Intel Xeon).", "single points in HSE06, DD-PBE0, HISS, with the search for lower states, in our DFT code, 3 runs (154 to 155 atoms): 44 to 56 s each on one H100.", "HSE06 relaxation and single point, in our DFT code, 3 runs (154 to 155 atoms): 22 to 23 s each on one H100.", "the molecule O₂ in each method, in our DFT code (2 atoms): 53 s on one H200.", "r²SCAN force constants by finite differences, in our DFT code (155 atoms): 249 s on 8 vCPUs (AMD EPYC).", "single points in r²SCAN, HSE06, DD-PBE0, HISS, with the search for lower states, in our DFT code (155 atoms): 121 s on one H100.", "single points in HSE06, with the search for lower states, in our DFT code (155 atoms): 41 s on one H100."]}